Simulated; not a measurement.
{"formula": "Ti2Fe3Sb2", "space_group": "R3m", "property": "magnetic moments under pressure", "method": {"name": "r²SCAN, from cells of slightly less and more volume with the shape and atoms relaxed, at 0 K", "program": "dft", "known_error": "In our tests of r²SCAN on three strongly magnetic metals, the net moment's fall with pressure was within 12% of the measured one in two of them, but three times too small in YFe₂, and in 29 crystals whose d ln m/d ln V was 1 or more, another meta-GGA found no magnetic order in half, and typically differed by a factor of two in the rest."}, "notes": ["The values leave out spin–orbit coupling.", "The remaining notes are on the crystal's structure and ground state.", "r²SCAN puts the magnetic metals Cr, Fe and Co too low in energy beside many of their compounds, so one that has been made can seem unstable, most of all where that element is among its competing phases.", "r²SCAN can give a metal moments that are too large, or that the real one lacks, and can choose the wrong order."], "caution": "Some of these results are doubtful; see the notes after them.", "values": {"log_moment_slope_with_log_volume": 6.58, "hydrostatic_bulk_modulus_GPa": 91.9}, "structure": {"cell": {"a": 4.235, "c": 20.608}, "sites": [["Ti", "3a", 0, 0, 0], ["Ti", "3a", 0, 0, 0.4946], ["Fe", "3a", 0, 0, 0.1247], ["Fe", "3a", 0, 0, 0.6206], ["Fe", "3a", 0, 0, 0.8735], ["Sb", "3a", 0, 0, 0.2512], ["Sb", "3a", 0, 0, 0.7451]], "relaxed_in": "r²SCAN", "starting_structure": "a calculated one from the Open Quantum Materials Database"}, "ground_state": {"method": "r²SCAN", "program": "dft", "energy_above_hull_meV_per_atom": 101, "magnetic_order": "antiferromagnetic"}, "notes_on_the_results": {"notes": ["With 0.5% less and more volume (steps of 0.005 in ln V), and the shape and atoms relaxed, in the same magnetic order, the pressure changes by +0.450 and −0.469 GPa, which is a bulk modulus of 91.9 GPa. Each 1% of volume changes a by 0.33% and c by 0.34%.", "The integral of the spin density's size, which is 0.77 μB per atom, changes by −3.47% when squeezed and by +3.11% when stretched, so d ln m/d ln V is 6.58.", "The usual steps of 2%, with a looser tolerance on the forces, were set aside, since their pressures changed unevenly. That may be the crystal's own response, in which case these results hold only for small changes of volume, or it may be numerical, as where a run ends in a higher electronic state.", "Its elastic constants give a hydrostatic bulk modulus of 85.5 GPa instead, so the modulus and any slopes are rough.", "The three cells that give the values were all relaxed in the DFT code. The run times, inputs and messages also cover those of the larger steps.", "The remaining notes are on the crystal's structure and ground state.", "In its magnetic order, a distortion strains the crystal by up to 0.5% and shifts atoms by up to 0.02 Å, which is averaged out in the structure that is given.", "The ground state's bands, in r²SCAN, touch or overlap only slightly, and that functional can close a real gap."]}, "run_times": {"this_property": ["r²SCAN relaxation in a fixed cell, 9 runs (14 atoms, 420 k-points, spin-polarised): from 74 s (3 steps) to 2.0 min (4 steps) on 16 vCPUs (AMD EPYC), summing to 16 min.", "r²SCAN relaxation in a fixed cell, 5 runs (14 atoms, 420 k-points, spin-polarised): from 97 s (2 steps) to 2.7 min (3 steps) on 16 vCPUs (Intel Xeon), summing to 11 min.", "Together these used 7.1 vCPU-hours."]}}